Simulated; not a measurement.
{"formula": "TlPuSe4", "space_group": "P4/nbm", "property": "refractive index and optical absorption", "method": {"name": "r²SCAN+rVV10 by independent particles, moved to HSE06's gap, without excitons, local fields, phonons or spin–orbit coupling", "program": "dft", "known_error": "In our test on PbTe, whose gap spin–orbit coupling nearly closes, this method falsely made it a solar cell of 28% efficiency."}, "notes": ["Spin–orbit coupling, which is left out, splits a partly filled f shell, and may change the gap and this spectrum markedly.", "The onsets share the error of HSE06's gap. We have no test on such magnets, and in our tests on four magnetic dioxides of actinides HSE06 missed the measured gap by 0.3 eV on average.", "The remaining notes are on the crystal's structure and ground state.", "A partly filled 5f shell has several states in r²SCAN, and a calculation can end in one that is up to 0.1 eV per atom above the lowest, with another gap and another ranking of the magnetic orders.", "r²SCAN puts the filled 5f levels of plutonium too high and the empty ones too low, so the real gap may be much wider than r²SCAN's.", "The ground state's band edges weren't searched for again with spin–orbit coupling, so its gap with that may be too wide. The ground state's two gaps alone don't show whether spin–orbit coupling has inverted the bands.", "With spin–orbit coupling a gap in r²SCAN+rVV10 is usually too narrow, unless the bands are inverted, so it needn't be nearer the real one than the gap without.", "r²SCAN+rVV10 can choose the wrong magnetic order, or give one to a crystal that really has none."], "caution": "Some of these results are doubtful; see the notes after them.", "values": {"refractive_index_at_long_wavelengths": 2.89, "electronic_permittivity": 8.34, "refractive_index_at_589_nm": 3.04, "refractive_index_at_589_nm_by_polarisation": {"across c": 3.16, "along c": 2.8}, "birefringence_at_long_wavelengths": 0.516, "birefringence_at_589_nm": 0.366, "abbe_number": null, "onset_of_direct_absorption_at_1_per_μm_eV": 1.74, "onset_above_band_gap_eV": 0.18, "onset_of_direct_absorption_at_10_per_μm_eV": 2.95, "direct_absorption_at_589_nm_per_μm": 7.3, "efficiency_of_an_ideal_solar_cell_0.5_μm_thick_by_direct_absorption_percent": 24.6}, "structure": {"origin_choice": 2, "cell": {"a": 6.286, "c": 8.224}, "sites": [["Tl", "2a", 0.25, 0.25, 0], ["Pu", "2b", 0.25, 0.25, 0.5], ["Se", "8m", 0.1151, 0.8849, 0.2882]], "relaxed_in": "r²SCAN+rVV10", "starting_structure": "a calculated one from the Alexandria database"}, "ground_state": {"method": "r²SCAN+rVV10", "program": "dft", "energy_above_hull_meV_per_atom": 21, "magnetic_order": "antiferromagnetic", "kind_of_order_is_decided_in_this_method": false}, "notes_on_the_results": {"notes": ["Spin–orbit coupling takes much of r²SCAN+rVV10's gap, so this spectrum, which lacks it, may be far from the real one.", "Every transition is moved up by 1.45 eV, which makes the least direct gap 1.74 eV, as in HSE06. The band gap in HSE06 is 1.56 eV, and without phonons nothing is absorbed between the two.", "The transition across r²SCAN+rVV10's least direct gap is weak: its Kane energy 2|p|²/m is 0.03 eV, as a mean over polarisations (0.05 across c and 0.00 along c). The first transition at that point whose mean Kane energy is 1 eV or more lies 2.45 eV higher.", "Some polarisation reaches 1 per μm at 1.74 eV, and at 1.92 eV all of them do, a spread of 0.18 eV. By axis, it is first reached at 1.74 eV across c and 1.92 eV along c.", "Up to 9 eV, the mean ε₂, smoothed by 0.1 eV, has peaks of 2.2 at 2.0 eV, 6.9 at 3.3 eV and 12 at 5.7 eV.", "Light of 589 nm lies above the direct gap, so the index there is the real part of a complex one, which we haven't tested and which can change fast with the wavelength. The mean index rises by 0.0371 from 656 to 486 nm, for an Abbe number of 54.9, which doesn't count, since the crystal absorbs at or near those wavelengths.", "Sunlight (AM1.5G) offers 26.9 mA/cm² above the band gap of 1.56 eV, of which a film 500 nm thick on a mirror, with no reflection at its front, absorbs 21.3 by direct transitions. With only the radiative loss of a perfect absorber with that gap, a film's efficiency would be 24.6%. That is as uncertain as the absorption near the edge.", "The shift exceeds the gap that it corrects, so the strength of the absorption near the edge is uncertain. Where that absorption is strong, the index is uncertain too, even at long wavelengths. In a magnet one shift for all transitions is crude, and those within an ion's own shell, which colour many such crystals, are missing. Local fields, which are strong in a molecule or a molecular ion, would lower the index most along its bonds, and can halve the birefringence. With Tl and Pu, spin–orbit coupling could lower the edge by anything from almost nothing to about 1.2 eV, and no value from this spectrum is corrected for that. If p, d or f levels of Tl and Pu form a band edge, spin–orbit coupling mixes them, which can brighten a weak or forbidden transition, though not one that parity forbids, and can shrink the spread between polarisations. r²SCAN+rVV10 misplaces the f levels of Pu, so the transitions from or to them are unreliable.", "The order of its spins splits polarisations that the given structure makes alike, so the spread of the onsets is unsure, and the birefringence may owe something to that order.", "The remaining notes are on the crystal's structure and ground state.", "The ground state's moments on plutonium are the spins alone, without the orbital moments that spin–orbit coupling brings. The real moments on plutonium, and their order, may be quite different, or they may vanish.", "The magnetic order is undecided, since the states that were compared may fill their orbitals differently."]}, "run_times": {"this_property": ["HSE06 single point with band energies, with its SCF unconverged (24 atoms, 16 k-points, bands at 6 k-points, spin-polarised): 1.9 min on 32 vCPUs (AMD EPYC).", "HSE06 single point with band energies, 2 runs (24 atoms, 16 k-points, bands at 6 k-points, spin-polarised): 18 to 21 min each on 32 vCPUs.", "PBEsol+U single point, 2 runs (24 atoms, 9 k-points, spin-polarised): 30 to 44 s each on 4 vCPUs.", "PBEsol+U single point (24 atoms, 9 k-points, spin-polarised): 60 s on 16 vCPUs (Intel Xeon).", "PBEsol+U search for the lowest filling of the orbitals (24 atoms, 9 k-points, spin-polarised, light settings): 8.7 min on 16 vCPUs (Intel Xeon).", "r²SCAN+rVV10 single point with independent-particle optics, 2 runs (24 atoms, 72 k-points, spin-polarised): 2.8 min (1 k-point for the optics, 79 empty bands) and 2.3 h (164 empty bands, k·p interpolation between the k-points) on 16 vCPUs (Intel Xeon).", "Together these used 62 vCPU-hours."]}}